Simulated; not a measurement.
{"formula": "V2PdPt5", "space_group": "Pbam", "property": "electric field gradients and quadrupole couplings", "method": {"name": "r²SCAN", "program": "our DFT code", "known_error": "These runs use our DFT code's usual PAW data, as the ground state did."}, "notes": ["The gradients are for atoms at rest. Vzz is the tensor's principal value of largest size. A coupling is the size of eQVzz/h, for the isotope's tabulated quadrupole moment Q (Stone, IAEA, INDC(NDS)-0833, 2021). A site's number counts its element's sites in the structure's order.", "Spin–orbit coupling is left out, which can move the gradients at and beside Pt. In our tests it moved some heavy elements' by next to nothing, and Bi's in Bi₂Se₃ by over half.", "The gradients are those of the magnetic state, whose order, uneven filling of the orbitals or slight distortion can give a site a gradient or an asymmetry that the structure's symmetry forbids. Where it makes a site's atoms differ, the largest is given. An NQR line leaves out the hyperfine field of that order, which would split it.", "The remaining notes are on the crystal's structure and ground state.", "r²SCAN can give a metal moments that are too large, or that the real one lacks, and can choose the wrong order."], "caution": "Some of these results are doubtful; see the notes after them.", "structure": {"cell": {"a": 5.505, "b": 11.012, "c": 3.896}, "sites": [["V", "4g", 0.2485, 0.3746, 0], ["Pd", "2b", 0, 0, 0.5], ["Pt", "2d", 0, 0.5, 0.5], ["Pt", "4g", 0.2506, 0.1246, 0], ["Pt", "4h", 0.0008, 0.2502, 0.5]], "relaxed_in": "r²SCAN", "starting_structure": "a calculated one from the Alexandria database"}, "values": {"sites": {"V": {"Vzz_1e21_V_per_m2": -0.34, "asymmetry": 0.47, "isotope": "51V", "quadrupole_coupling_size_MHz": 0.433, "highest_NQR_line_MHz": 0.091}, "Pd": {"Vzz_1e21_V_per_m2": -2.9, "asymmetry": 0.17, "isotope": "105Pd", "quadrupole_coupling_size_MHz": 46.3, "highest_NQR_line_MHz": 13.8}, "Pt1": {"Vzz_1e21_V_per_m2": -4.53, "asymmetry": 0.33, "Vzz_axis": "at 43° to its shortest bond (to Pd)"}, "Pt2": {"Vzz_1e21_V_per_m2": -4.71, "asymmetry": 0.13, "Vzz_axis": "along c"}, "Pt3": {"Vzz_1e21_V_per_m2": -4.27, "asymmetry": 0.18, "Vzz_axis": "at 89° to its shortest bond (to V)"}}}, "ground_state": {"method": "r²SCAN", "program": "our DFT code", "energy_above_hull_meV_per_atom": 7, "magnetic_order": "ferromagnetic"}, "notes_on_the_results": {"notes": ["By Löwdin's projections in our DFT code, Pt1's d orbitals hold 8.96 electrons, and dxy + dx²−y² − (dxz + dyz)/2 − dz² is +0.04, with z along the axis of Vzz; Pt2's d orbitals hold 8.96 electrons, and dxy + dx²−y² − (dxz + dyz)/2 − dz² is +0.04, with z along the axis of Vzz; Pt3's d orbitals hold 8.95 electrons, and dxy + dx²−y² − (dxz + dyz)/2 − dz² is +0.04, with z along the axis of Vzz. These counts move charge from anions to cations, so they compare only between sites with like neighbours, and to about 0.03 electron. A positive imbalance makes Vzz more positive, but uneven p orbitals, which aren't counted, often outweigh it.", "The gradient at Pd, Pt1, Pt2 and Pt3 is what is left of large parts that cancel. In our repeats of gradients over 0.3 × 10²¹ V/m² that passed our other checks, our DFT code's and VASP's sizes differed by over a quarter at 3 of 36 sites of Pd.", "At V and Pd, a coarser mesh of k-points may change the gradient by up to a quarter, or by 0.04 × 10²¹ V/m² where it is small.", "We haven't compared a gradient at Pt1, Pt2 and Pt3 with measurement, so the known error doesn't cover it."]}, "run_times": {"this_property": ["Our DFT code, r²SCAN single point with electric field gradients (16 atoms, 800 k-points, spin-polarised): 2.0 min on 16 vCPUs (Intel Xeon).", "Our DFT code, r²SCAN single point with electric field gradients on a coarser k-mesh as a check (16 atoms, 378 k-points, spin-polarised): 2.8 min on 16 vCPUs (Intel Xeon).", "Our DFT code, r²SCAN single point (16 atoms, 378 k-points, spin-polarised): 2.8 min on 16 vCPUs (Intel Xeon).", "Together these used 2.0 vCPU-hours."]}}